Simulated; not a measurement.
{"formula": "Y3O2F5", "space_group": "Pnma", "property": "band gap under pressure", "method": {"name": "r²SCAN, from cells of slightly less and more volume with the shape and atoms relaxed, at 0 K", "program": "dft", "known_error": "In our tests of r²SCAN on nine mostly stiff crystals without moments, the gap's dE/d ln V was on average 1.0 eV from the measured one and its dE/dP 7 meV per GPa, though a soft crystal's error per GPa can be many times that."}, "notes": ["The remaining notes are on the crystal's structure and ground state.", "The gap of a halide in r²SCAN is typically 25 to 35% too narrow, by our tests."], "values": {"gap_slope_with_pressure_meV_per_GPa": 42.3, "gap_slope_with_log_volume_eV": -4.59, "least_direct_gap_slope_with_log_volume_eV": -4.59, "hydrostatic_bulk_modulus_GPa": 108}, "structure": {"cell": {"a": 5.633, "b": 17.103, "c": 5.382}, "sites": [["Y", "4c", 0.2382, 0.25, 0.041], ["Y", "8d", 0.1759, 0.0973, 0.4626], ["O", "8d", 0.0365, 0.6682, 0.7962], ["F", "4c", 0.1156, 0.25, 0.6363], ["F", "8d", 0.112, 0.5132, 0.7168], ["F", "8d", 0.1638, 0.6264, 0.3278]], "relaxed_in": "r²SCAN", "starting_structure": "a guess, made by putting other elements into another crystal's structure, and relaxing or resizing it with learned potentials"}, "ground_state": {"method": "r²SCAN", "program": "dft", "energy_above_hull_meV_per_atom": 0, "band_gap_eV": 6.49, "magnetic_order": "none"}, "notes_on_the_results": {"notes": ["With 2% less and more volume (steps of 0.02 in ln V), and the shape and atoms relaxed, the pressure changes by +2.23 and −2.11 GPa, which is a bulk modulus of 108 GPa. Each 1% of volume changes a by 0.26%, b by 0.41% and c by 0.34%.", "The r²SCAN gap changes by +90 meV when squeezed and by −94 meV when stretched, so dE/d ln V is −4.59 eV and dE/dP is 42.3 meV per GPa.", "The gap stays direct, so the least direct gap has nearly the same slope."]}, "run_times": {"this_property": ["r²SCAN relaxation in a fixed cell, 6 runs (40 atoms, 100 k-points): from 19 s (3 steps) to 1.9 min (5 steps) on 16 vCPUs, summing to 4.2 min.", "r²SCAN single point with band energies, 3 runs (40 atoms, 18 k-points, bands at 39 k-points): 11 to 17 s each on 16 vCPUs (AMD EPYC), summing to 41 s.", "Together these used 79 vCPU-minutes."]}}